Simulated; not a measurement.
{"formula": "Cs2AgBr3", "space_group": "Pnma", "property": "Bader charges", "method": {"name": "r²SCAN+rVV10, with Bader's analysis of the density", "program": "our DFT code", "known_error": "In our tests on over 100 crystals, our DFT code's and VASP's mean charges of an element differed by 0.01 e in the median, and by about 0.3 e at most, in perchlorates, where our DFT code's match a calculation with all the electrons."}, "notes": ["Sites are numbered by element in the order of the structure's list, and are given only where an element's atoms differ by 0.05 e or more.", "A Bader charge is not an oxidation state: in a salt it's usually smaller, and in an alloy it also counts how the atoms share the space.", "Our own script averages the atoms' charges, and gives any maximum of the density on a bond between two like atoms of a non-metal or metalloid to those atoms.", "The remaining notes are on the crystal's structure and ground state.", "r²SCAN+rVV10 puts Cu's and Ag's filled d levels too high, so such a compound's gap is typically 1 to 2 eV too narrow, and can close."], "values": {"mean_charges_e": {"Cs": 0.84, "Ag": 0.43, "Br": -0.7}, "charges_of_unlike_sites_e": {"Br1": -0.72, "Br2": -0.65, "Br3": -0.72}, "mean_basin_volumes_Å3": {"Cs": 38.3, "Ag": 24.1, "Br": 40.9}}, "structure": {"cell": {"a": 13.649, "b": 4.683, "c": 14.282}, "sites": [["Cs", "4c", 0.0131, 0.25, 0.1751], ["Cs", "4c", 0.1754, 0.25, 0.518], ["Ag", "4c", 0.2555, 0.25, 0.8035], ["Br", "4c", 0.1343, 0.25, 0.9515], ["Br", "4c", 0.2766, 0.25, 0.2106], ["Br", "4c", 0.4434, 0.25, 0.8616]], "relaxed_in": "r²SCAN+rVV10", "starting_structure": "a calculated one from the Materials Project"}, "ground_state": {"method": "r²SCAN+rVV10", "program": "our DFT code", "energy_above_hull_meV_per_atom": 3, "magnetic_order": "none"}, "notes_on_the_results": {"notes": ["The basins leave out 2% of the cell, where the density is under 0.001 electrons per bohr³."]}, "run_times": {"this_property": ["Our DFT code, r²SCAN+rVV10 single point with Bader charges (24 atoms, 60 k-points): 20 s on 16 vCPUs (AMD EPYC)."]}}